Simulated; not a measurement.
{"formula": "Rb2Ag4S3", "space_group": "C2/m", "property": "point defect", "of": {"defect": "Rb vacancy", "site": ["Rb", "4i", 0.1688, 0, 0.3407]}, "method": {"name": "r²SCAN supercell at one k-point, searched from several starting structures in PBEsol, corrected for its size, and set against HSE06's band edges", "program": "VASP 6.6.1, with our DFT code for the band edges and the permittivity, and pydefect 0.10.1 for the correction"}, "notes": ["The remaining notes are on the crystal's structure and ground state.", "r²SCAN puts Cu's and Ag's filled d levels too high, so such a compound's gap is typically 0.6 to 1.1 eV too narrow, and can close."], "structure": {"cell": {"a": 18.093, "b": 4.3, "c": 11.851, "beta": 108.39}, "sites": [["Rb", "4i", 0.1688, 0, 0.3407], ["Rb", "4i", 0.3113, 0, 0.1581], ["Ag", "4i", 0.0841, 0, 0.5833], ["Ag", "4i", 0.0873, 0, 0.0079], ["Ag", "4i", 0.4813, 0, 0.8688], ["Ag", "4i", 0.4882, 0, 0.6258], ["S", "4i", 0.0324, 0, 0.7742], ["S", "4i", 0.347, 0, 0.8929], ["S", "4i", 0.3614, 0, 0.4596]], "relaxed_in": "r²SCAN", "starting_structure": "a calculated one from the Materials Project"}, "values": {"host_band_gap_eV": 0.94, "stable_charges": [0, -1], "transition_levels": [{"charges": "0/-1", "above_valence_band_eV": 0.03, "below_conduction_band_eV": 0.91, "kind": "shallow acceptor"}], "formation_energy_with_fermi_level_at_valence_band_top_eV": {"0": 0.94, "-1": 0.97}, "formation_energy_with_fermi_level_in_mid_gap_eV": 0.5, "growth_for_these_energies": {"favours_the_defect": "most", "chemical_potentials_from_elements_at_0_K_eV": {"Rb": -1.99}, "in_equilibrium_with": ["solid RbAgS from Alexandria", "solid RbAg₅S₃ from the Materials Project", "solid Rb₂S₃ from the Materials Project"]}, "opposite_growth": {"chemical_potentials_from_elements_at_0_K_eV": {"Rb": -1.82}, "in_equilibrium_with": ["elemental Ag", "solid RbAgS from Alexandria", "solid RbAg₅S₃ from the Materials Project"], "adds_to_formation_energy_eV": 0.17}}, "ground_state": {"method": "r²SCAN", "program": "our DFT code", "energy_above_hull_meV_per_atom": 1, "magnetic_order": "none"}, "notes_on_the_results": {"notes": ["Charges from +1 to −1 were calculated, in a supercell of 54 atoms whose images lie 11.1 Å apart. There, at one mean-value k-point, away from Γ, VASP relaxed six defect structures with PBEsol, and then, with r²SCAN, the best at each charge that the defect held. A relaxation stops, often at its first step in the second functional, once it is predicted to gain under 4 meV more in the first or 8 meV in the second, and that gain is counted. One that runs out of steps may have up to 50 meV left. The size correction (after Kumagai and Oba) uses a static permittivity of 8 to 22 by axis, from our DFT code's perturbation theory with r²SCAN. That functional gives this crystal a direct gap of only 0.44 eV, so the permittivity is a rough one, from a coarse k-mesh that avoids the points of high symmetry. Of two sites it is on the one that is lowest at a charge of −1, by 0.11 eV in PBEsol. Its other charges were started only there, and on another site its levels may differ.", "Aligned by the mean electrostatic potential, HSE06's valence-band top lies 0.42 eV below r²SCAN's, and its conduction-band bottom 0.10 eV above r²SCAN's, whose gap is 0.42 eV with the supercell's settings. Unless it is said below, a deep level stays put while those edges move, so its depth changes by that edge's shift.", "The level (0/−1) is shallow: no deeper state of its hole was found by a search that began in PBEsol, and a hydrogen-like model with a calculated band mass of 0.38 free-electron masses binds it by roughly 0.027 eV.", "At a charge of −1, its 6 nearest S (at first 3.32 to 3.46 Å away) move by up to 0.3 Å outwards, its 6 nearest Ag (at first 3.66 to 3.75 Å away) move by up to 0.6 Å inwards, and its nearest Rb (at first 3.85 Å away) moves about 0.15 Å inwards.", "These energies put the crystal 1 meV per atom above its competing phases of other formulas, which is within the functional's error, so it is taken as level with them, which narrows the chemical potentials' range or fixes them."], "on_the_method": {"known_error": "This sort of defect wasn't checked systematically, but donors' levels deeper than 0.1 eV were 0.4 eV from measured ones on average, and anion vacancies' 0.6 eV; formation energies were 0.5 eV off for Schottky and Frenkel pairs, nearly all in halides, and a like calculation of neutral oxygen vacancies was 0.8 eV off."}}, "run_times": {"this_property": ["Our DFT code, r²SCAN single point (18 atoms, 24 k-points): 15 s on 4 vCPUs (AMD EPYC).", "Our DFT code, HSE06 single point, 2 runs (18 atoms, 60 k-points): 3.3 to 4.1 min each on 32 vCPUs (AMD EPYC).", "Our DFT code, r²SCAN single point with band energies (18 atoms, 60 k-points, bands at 4 k-points): 25 s on 4 vCPUs (AMD EPYC).", "Our DFT code, r²SCAN DFPT permittivity and Born charges with their ground state (18 atoms, 25 k-points): 4.7 min on 16 vCPUs (AMD EPYC).", "Our DFT code, r²SCAN DFPT Γ-point phonons with their ground state (18 atoms, 25 k-points): 23 min on 16 vCPUs (AMD EPYC).", "pydefect, finite-size charge corrections, 5 runs: 2 to 3 s each on 4 vCPUs (AMD EPYC), summing to 12 s.", "Its runs, timed or not, include those on the perfect crystal, and any on an element, but not those behind its hull of competing phases."]}}